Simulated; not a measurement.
{"formula": "Sc2GeO5", "space_group": "C2/c", "property": "band gap", "method": {"name": "HSE06, without phonons or spin–orbit coupling, but for the values that name the coupling", "program": "dft"}, "notes": ["Coordinates of k are in the reciprocal axes of the conventional cell.", "The remaining notes are on the crystal's structure and ground state.", "A crystal with this formula and space group has been made, but this one began from another, predicted structure, and needn't have the same arrangement of atoms."], "structure": {"cell": {"a": 13.959, "b": 6.533, "c": 10.139, "beta": 120.41}, "sites": [["Sc", "8f", 0.0476, 0.2521, -0.0041], ["Sc", "8f", 0.1384, 0.3808, 0.3477], ["Ge", "8f", 0.1824, 0.1022, 0.8117], ["O", "8f", 0.0108, 0.4025, 0.3894], ["O", "8f", 0.0748, 0.0344, 0.6302], ["O", "8f", 0.131, 0.3058, 0.8701], ["O", "8f", 0.1981, 0.3346, 0.1933], ["O", "8f", 0.2028, 0.0902, 0.4412]], "relaxed_in": "r²SCAN", "starting_structure": "a calculated one from the Alexandria database"}, "values": {"band_gap_eV": 6.11, "gap_type": "direct", "valence_top_at": "Γ", "conduction_bottom_at": "Γ", "least_direct_gap_eV": 6.11, "band_gap_with_spin_orbit_eV": 6.11}, "ground_state": {"method": "r²SCAN", "program": "dft", "energy_above_hull_meV_per_atom": 44, "band_gap_eV": 5.04, "magnetic_order": "none"}, "notes_on_the_results": {"notes": ["The valence bands are as high at a point near k = (0, 0.2, 0), to within 0.01 eV.", "Spin–orbit coupling doesn't change the gap in r²SCAN on this structure, and so is taken not to change HSE06's.", "The remaining notes are on the crystal's structure and ground state.", "The crystal lies 44 meV per atom above another structure of this formula, one from the Materials Project in space group C2/c too but with its atoms arranged differently."], "on_the_method": {"known_error": "In our tests on 19 crystals other than halides to which it gave over 6 eV, HSE06 missed the measured gap, mostly an edge of absorption, by 0.65 eV on average, and was usually too narrow."}}, "run_times": {"this_property": ["HSE06 single point with band energies (32 atoms, 16 k-points, bands at 5 k-points): 45 s on 16 vCPUs (AMD EPYC).", "r²SCAN+SOC single point with band energies (32 atoms, 30 k-points, with a search for the band edges over many further k-points): 49 s on 16 vCPUs (AMD EPYC).", "Together these used 25 vCPU-minutes.", "Of these, the runs added for a study of the band edges with spin–orbit coupling (methods run: r²SCAN+SOC) used 13 vCPU-minutes.", "A calculation may also rest on runs that weren't added for it."]}}